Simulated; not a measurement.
{"material": "Sr5Sn3", "space_group": "I4/mcm (140)", "method": "Plane-wave PAW DFT in our DFT code, on a perfect, fully ordered crystal, which may really be disordered, or stable only at another pressure or temperature. The main method, r²SCAN, relaxed it at 0 K within its space group, and searched its primitive cell for a lower electronic or magnetic state. Its Fermi surface is in r²SCAN, PBEsol, LAK (the meta-GGA of Lebeda, Aschebrock and Kümmel), HSE06 and r²SCAN with spin–orbit coupling, all from that structure and any moments, with no further search. Spin–orbit coupling is left out unless it's named. The interpolated bands were cut into sheets at a row of energies, for a thermal mean at 295 K, and Chambers's formula was summed over the electrons' semiclassical orbits on them, without magnetic breakdown. Except in any section on phonons, the scattering isn't calculated. Every state is assumed to have either the same mean free path λ or the same relaxation time, whose size then cancels from the weak-field Hall coefficient. In PBEsol the sheets are the program's coarser ones, since the run with the usual ones failed. The Hall tensors for assumed scattering in r²SCAN, PBEsol, LAK, HSE06 and r²SCAN with spin–orbit coupling, at 295 K, and any bands' parts of them, come instead from further runs, in which our own code summed the weak-field limit of Chambers's formula over the sheets' triangles, with no orbits. Those sheets were cut at the usual accuracy.", "definitions": "The Hall tensor R is that of E = (R B) × J, and is negative for electrons. Its mean is a third of its trace. The Hall density is 1/|eR|, from that mean, and counts the carriers only for a single round pocket. ρλ is the resistivity times an equal path, and its mean is that of the mean conductivity. The Hall mobility is the size of the mean R over the mean resistivity, so in an anisotropic metal it mixes directions. It's left out where the anisotropy is extreme, or puts it above the mobility for every choice of axes. The ballistic conductance is per area of the named plane. x lies along a, y in the plane of a and b, and z at right angles to both.", "tests": "Our tests, as shares of a Hall tensor's largest component (or of 0.5e-10 m³/C, if that is more), for assumed scattering: in the main method, finer meshes and sheets moved about 4,000 metals' tensors at 0 K by a median 0.3%, about one in 100 by over 10%, and the worst by 56%. Our own sum over the triangles stands in for the orbits where the usual sheets failed, where ρλ differs over tenfold between directions, or where the tensors at 0 and 295 K lie very far apart. In PBEsol, VASP with BoltzTraP2 repeated 131 cells of up to 8 atoms within a median 2.5% for equal paths and 5% for equal times, though a tenth were over about 20% off, and the worst 73%. The finer settings moved the mean transverse magnetoresistance at 100 T nm by a median 0.3% of itself and up to 20%, where it's over 0.001%. HSE06's k-mesh is twice as coarse as the others', and neither it nor the phonons' meshes were tested.", "lab_check": "Our Hall coefficients missed their lab check, which was fixed beforehand for equal paths. In 15 nonmagnetic compounds at room temperature, two of them silicides and none an aluminide, the main method's differed from the measured ones by a median 59%, with one sign wrong, and 5 of 14 elements' signs were wrong too. For equal times the compounds' differed by 57%, with no sign wrong. With the phonons' own scattering they differed by 39%, with no sign wrong, in the 14 that gave a value. Most of the measurements are of films or were read off figures, and three doubtful ones were left out. Other studies of three of our worst misses, which we looked for only afterwards, differ from those used by up to tenfold and lie nearer to ours, so these figures may overstate our errors up to twofold.", "series": ["The Sn–Sr system: Hall coefficients", "Crystals in I4/mcm with 2+8 Sr and 2+4 X in the primitive cell: Hall coefficients"], "doubts": ["Some of these results are doubtful; see the notes after them."], "with_the_phonons'_scattering": "Its phonons weren't calculated, so its stability is unchecked too.", "Hall_coefficient_at_295_K_for_assumed_scattering_1e-10_m3_C": {"r²SCAN": {"equal_mean_free_paths": {"field along a": -190.0, "field along c": 29.2, "mean": -117.0}, "equal_relaxation_times": {"field along a": -676.0, "field along c": -424.0, "mean": -592.0}}, "PBEsol": {"equal_mean_free_paths": {"field along a": 14.7, "field along c": -8.68, "mean": 6.88}, "equal_relaxation_times": {"field along a": -142.0, "field along c": -116.0, "mean": -134.0}}, "LAK": {"equal_mean_free_paths": {"field along a": -136.0, "field along c": -37.8, "mean": -103.0}, "equal_relaxation_times": {"field along a": -647.0, "field along c": -458.0, "mean": -584.0}}, "HSE06": {"equal_mean_free_paths": {"field along a": -208.0, "field along c": -354.0, "mean": -256.0}, "equal_relaxation_times": {"field along a": -1310.0, "field along c": -1390.0, "mean": -1330.0}}, "r²SCAN with spin–orbit coupling": {"equal_mean_free_paths": {"field along a": -100.0, "field along c": -47.6, "mean": -82.8}, "equal_relaxation_times": {"field along a": -518.0, "field along c": -366.0, "mean": -467.0}}}, "its_mean_for_equal_paths": {"sign": "The methods disagree on its sign.", "range_across_methods_1e-10_m3_C": 263.0, "as_percent_of_their_mean_size": 230.0, "equal_times_give_the_opposite_sign_in": ["PBEsol"]}, "from_that_mean": {"r²SCAN": {"sign": "as of electrons", "Hall_density_1e22_per_cm3": 0.0534, "Hall_density_per_atom": 0.0203, "Hall_mobility_for_each_nm_of_path_cm2_V_s": 3.26}, "LAK": {"sign": "as of electrons", "Hall_density_1e22_per_cm3": 0.0605, "Hall_density_per_atom": 0.023, "Hall_mobility_for_each_nm_of_path_cm2_V_s": 2.98}, "HSE06": {"sign": "as of electrons", "Hall_density_1e22_per_cm3": 0.0243, "Hall_density_per_atom": 0.00926, "Hall_mobility_for_each_nm_of_path_cm2_V_s": 3.87}, "r²SCAN with spin–orbit coupling": {"sign": "as of electrons", "Hall_density_1e22_per_cm3": 0.0754, "Hall_density_per_atom": 0.0287, "Hall_mobility_for_each_nm_of_path_cm2_V_s": 2.85}}, "by_band_in_r²SCAN_for_equal_paths": {"about": "The bands near the Fermi level, upwards in energy, but for those with next to no part. Two that a screw axis sticks together on a face of the zone count as one.", "bands": [{"percent_of_the_conductivity": 0.0, "part_of_the_mean_Hall_coefficient_1e-10_m3_C": 0.018}, {"percent_of_the_conductivity": 0.4, "part_of_the_mean_Hall_coefficient_1e-10_m3_C": 3.04}, {"percent_of_the_conductivity": 8.7, "part_of_the_mean_Hall_coefficient_1e-10_m3_C": 42.5}, {"percent_of_the_conductivity": 37.9, "part_of_the_mean_Hall_coefficient_1e-10_m3_C": 127.0}, {"percent_of_the_conductivity": 52.3, "part_of_the_mean_Hall_coefficient_1e-10_m3_C": -283.0}, {"percent_of_the_conductivity": 0.7, "part_of_the_mean_Hall_coefficient_1e-10_m3_C": -6.99}]}, "magnetoresistance": {"about": "The rise of the resistivity in a field, in % and to no finer than 0.001, for equal paths. It depends only on the field times the path. A mean is over fields and currents along x, y and z. These values have no lab check.", "transverse_mean": {"r²SCAN": {"100 T nm": 4.0, "1000 T nm": 140.0}, "PBEsol": {"100 T nm": 4.4, "1000 T nm": 120.0}, "LAK": {"100 T nm": 4.1, "1000 T nm": 150.0}, "HSE06": {"100 T nm": 3.9, "1000 T nm": 150.0}, "r²SCAN with spin–orbit coupling": {"100 T nm": 3.3, "1000 T nm": 130.0}}, "longitudinal_mean": {"r²SCAN": {"100 T nm": 0.52, "1000 T nm": 4.7}, "PBEsol": {"100 T nm": 0.99, "1000 T nm": 9.9}, "LAK": {"100 T nm": 0.52, "1000 T nm": 4.8}, "HSE06": {"100 T nm": 0.59, "1000 T nm": 6.4}, "r²SCAN with spin–orbit coupling": {"100 T nm": 0.43, "1000 T nm": 5.0}}, "in_r²SCAN_at_100_T_nm": {"field along x": {"current along x": 0.5, "current along y": 1.7, "current along z": 3.7}, "field along y": {"current along x": 1.7, "current along y": 0.5, "current along z": 3.7}, "field along z": {"current along x": 6.5, "current along y": 6.5, "current along z": 0.55}}}, "Fermi_surface": {"r²SCAN": {"rho_lambda_1e-16_ohm_m2": {"along a": 306.0, "along c": 541.0, "mean": 358.0}, "mean_speed_1e5_m_s": 2.36, "ballistic_conductance_1e15_S_m2": {"(001)": 0.0148, "(100)": 0.0227, "(110)": 0.023, "(101)": 0.0219, "(111)": 0.0224}}, "PBEsol": {"rho_lambda_1e-16_ohm_m2": {"along a": 126.0, "along c": 229.0, "mean": 149.0}, "mean_speed_1e5_m_s": 1.87, "ballistic_conductance_1e15_S_m2": {"(001)": 0.0345, "(100)": 0.0543, "(110)": 0.0552, "(101)": 0.0529, "(111)": 0.0541}}, "LAK": {"rho_lambda_1e-16_ohm_m2": {"along a": 299.0, "along c": 504.0, "mean": 346.0}, "mean_speed_1e5_m_s": 2.18, "ballistic_conductance_1e15_S_m2": {"(001)": 0.0158, "(100)": 0.0233, "(110)": 0.0236, "(101)": 0.0226, "(111)": 0.0232}}, "HSE06": {"rho_lambda_1e-16_ohm_m2": {"along a": 744.0, "along c": 543.0, "mean": 663.0}, "mean_speed_1e5_m_s": 3.03, "ballistic_conductance_1e15_S_m2": {"(001)": 0.0127, "(100)": 0.0103, "(110)": 0.0106, "(101)": 0.011, "(111)": 0.0109}}, "r²SCAN with spin–orbit coupling": {"rho_lambda_1e-16_ohm_m2": {"along a": 253.0, "along c": 411.0, "mean": 290.0}, "mean_speed_1e5_m_s": 2.18, "ballistic_conductance_1e15_S_m2": {"(001)": 0.0199, "(100)": 0.0272, "(110)": 0.0283, "(101)": 0.0266, "(111)": 0.0278}}}, "at_0_K": {"Hall_coefficient_1e-10_m3_C": {"r²SCAN": {"equal_mean_free_paths": {"field along a": -125.0, "field along c": 832.0, "mean": 194.0}, "equal_relaxation_times": {"field along a": -1390.0, "field along c": -744.0, "mean": -1180.0}}, "PBEsol": {"equal_mean_free_paths": {"field along a": 85.7, "field along c": 97.3, "mean": 89.6}, "equal_relaxation_times": {"field along a": -309.0, "field along c": -129.0, "mean": -249.0}}, "LAK": {"equal_mean_free_paths": {"field along a": -261.0, "field along c": 705.0, "mean": 61.1}, "equal_relaxation_times": {"field along a": -1790.0, "field along c": -984.0, "mean": -1520.0}}, "HSE06": {"equal_mean_free_paths": {"field along a": 1130.0, "field along c": 317.0, "mean": 862.0}, "equal_relaxation_times": {"field along a": -2280.0, "field along c": -2900.0, "mean": -2490.0}}, "r²SCAN with spin–orbit coupling": {"equal_mean_free_paths": {"field along a": -79.9, "field along c": 186.0, "mean": 8.7}, "equal_relaxation_times": {"field along a": -927.0, "field along c": -559.0, "mean": -804.0}}}, "largest_change_of_a_component_with_finer_meshes_and_sheets_in_r²SCAN": {"equal_mean_free_paths": {"1e-10_m3_C": 0.75, "percent_of_the_largest_component": 0.1}, "equal_relaxation_times": {"1e-10_m3_C": 2.0, "percent_of_the_largest_component": 0.1}}}, "copper_calculated_likewise": {"Hall_coefficient_at_295_K_1e-10_m3_C": {"with_the_phonons'_scattering": {"r²SCAN": -0.399, "PBEsol": -0.389, "RPBE": -0.477}, "equal_mean_free_paths": {"r²SCAN": -0.357, "PBEsol": -0.358, "LAK": -0.35, "HSE06": -0.375}, "equal_relaxation_times": {"r²SCAN": -0.452, "PBEsol": -0.453, "LAK": -0.444, "HSE06": -0.472}}, "transverse_magnetoresistance_at_100_T_nm_percent": {"r²SCAN": 0.027, "PBEsol": 0.027, "LAK": 0.027, "HSE06": 0.028}}, "structure_in_r²SCAN": {"conventional_cell": {"lengths_A": [8.6069, 8.6069, 16.4363], "angles_deg": [90.0, 90.0, 90.0]}, "primitive_vectors_A": [[-4.3035, 4.3035, 8.2182], [4.3035, -4.3035, 8.2182], [4.3035, 4.3035, -8.2182]], "fractional_sites": [["Sr", 0.0, 0.0, 0.0], ["Sr", 0.5, 0.5, 0.0], ["Sr", 0.8189, 0.3189, 0.857], ["Sr", 0.4619, 0.9619, 0.143], ["Sr", 0.3189, 0.4619, 0.5], ["Sr", 0.9619, 0.8189, 0.5], ["Sr", 0.0381, 0.1811, 0.5], ["Sr", 0.6811, 0.5381, 0.5], ["Sr", 0.5381, 0.0381, 0.857], ["Sr", 0.1811, 0.6811, 0.143], ["Sn", 0.25, 0.25, 0.0], ["Sn", 0.75, 0.75, 0.0], ["Sn", 0.8803, 0.3803, 0.2606], ["Sn", 0.1197, 0.6197, 0.7394], ["Sn", 0.3803, 0.1197, 0.5], ["Sn", 0.6197, 0.8803, 0.5]]}, "notes_on_the_results": {"doubts": ["In r²SCAN the search found a spin-polarised state 0.1 meV an atom lower, with next to no net moment on any atom. It wasn't taken, so the values are those of the state without spin. r²SCAN tends to overstate metals' magnetism, so the real crystal may have no such state.", "In r²SCAN, LAK, HSE06 and r²SCAN with spin–orbit coupling its Fermi surface is small, so a slight shift of its bands or slight doping could change these values greatly.", "For a field along at least one axis, the Hall coefficient's sign depends on the scattering."]}, "run_times": ["r²SCAN relaxation of the crystal, with a search for lower electronic states, in our DFT code (16 atoms): 3,213 s on 32 vCPUs (Intel Xeon).", "r²SCAN Fermi sheets at 295 K, with their orbits in a magnetic field, in our DFT code (16 atoms): 380 s on 16 vCPUs (Intel Xeon).", "r²SCAN Fermi sheets at 0 K, with their orbits in a magnetic field, in our DFT code, 2 runs (16 atoms): 115 to 190 s each on 16 vCPUs (Intel Xeon).", "PBEsol Fermi sheets at 295 K, with their orbits in a magnetic field, in our DFT code, in which at least one calculation stopped for want of memory: 353 s on 16 vCPUs (Intel Xeon).", "PBEsol Fermi sheets at 295 K, with their orbits in a magnetic field, in our DFT code (16 atoms): 176 s on 16 vCPUs (Intel Xeon).", "PBEsol Fermi sheets at 0 K, with their orbits in a magnetic field, in our DFT code (16 atoms): 27 s on 16 vCPUs (AMD EPYC).", "LAK Fermi sheets at 295 K, with their orbits in a magnetic field, in our DFT code (16 atoms): 252 s on 16 vCPUs (Intel Xeon 6975P-C).", "LAK Fermi sheets at 0 K, with their orbits in a magnetic field, in our DFT code (16 atoms): 89 s on 16 vCPUs (Intel Xeon).", "HSE06 Fermi sheets at 295 K, with their orbits in a magnetic field, in our DFT code (16 atoms): 217 s on 16 vCPUs (AMD EPYC).", "HSE06 Fermi sheets at 0 K, with their orbits in a magnetic field, in our DFT code (16 atoms): 134 s on 16 vCPUs (AMD EPYC).", "r²SCAN with spin–orbit coupling Fermi sheets at 295 K, with their orbits in a magnetic field, in our DFT code (16 atoms): 551 s on 16 vCPUs (Intel Xeon).", "r²SCAN with spin–orbit coupling Fermi sheets at 0 K, with their orbits in a magnetic field, in our DFT code (16 atoms): 385 s on 16 vCPUs (AMD EPYC 9755).", "r²SCAN Fermi sheets at 295 K, for the sum over their triangles, in our DFT code (16 atoms): 371 s on 16 vCPUs (Intel Xeon).", "PBEsol Fermi sheets at 295 K, for the sum over their triangles, in our DFT code (16 atoms): 474 s on 16 vCPUs (Intel Xeon).", "LAK Fermi sheets at 295 K, for the sum over their triangles, in our DFT code (16 atoms): 259 s on 16 vCPUs (AMD EPYC).", "HSE06 Fermi sheets at 295 K, for the sum over their triangles, in our DFT code (16 atoms): 487 s on 16 vCPUs (AMD EPYC).", "r²SCAN with spin–orbit coupling Fermi sheets at 295 K, for the sum over their triangles, in our DFT code (16 atoms): 551 s on 16 vCPUs (AMD EPYC)."]}